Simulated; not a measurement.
{"series": "The residual resistivity of conductors with F between the sites, about 12 for each 100 of all the crystal's sites", "what_changes": "the host", "about": "These values are gathered from the members' own records, and the series may have further members that aren't given here. A pair of members is compared in the methods that have both. The methods disagree on it if two put it in opposite orders, each by more than any stated margin, and it's otherwise too close to tell if one is within that margin. Signs are counted likewise. A percentage is null where the mean size is within the margin. Agreement between methods doesn't show that they're right.", "quantities": [{"quantity": "the residual resistivity, in µΩ·cm", "methods_and_checks": ["The Kubo–Greenwood formula on plane-wave DFT in VASP, with our own extrapolation from an added scattering rate η to none, in three random supercells of about 200 sites, with their atoms at rest after relaxations by a learned potential and then PBEsol. That potential alone chose the place between the sites. The cells' scatter leaves a value unsure by several per cent or more, in all the methods alike, so close members' order is unsure. We didn't calculate whether a crystal would hold so much disorder. We compared about 680 of our results with about 3 defects for each 100 sites, in PBEsol, with the dilute limit by another method and program, which they needn't match exactly. In hosts with ample carriers, about 530 defects with no spin gave a median of 0.99 times that limit, with four fifths between 0.78 and 1.22 times, and all between 0.3 and 2.5. Another 70 weak scatterers, whose limit is under 5 µΩ·cm, gave 0.8 to 2.3 times, and 34 that were run with spin 0.2 to 1.9. In semimetals and other hosts with few carriers, 46 gave 0.1 to 3.3 times. That leaves out the cases that we call unresolved and ten whose guests lay in another place, and no larger amount was compared. The functionals share these errors, so their spread is no bound on them. This method narrowly passed its lab check on crystals. r²SCAN (or PBEsol, for three with moments) was off by a factor of 1.32 on average, where our limit for passing is 1.35, against the measured residual resistivities of 21 crystals with 2 to 26% of vacancies or solutes. It gave 0.6 to 1.3 times the measured value, but 3.5 times for one nitride whose perfect crystal is unstable. It put in the right order all ten pairs that differ only in amount, and whose measured values differ by over 20%. None had interstitials or exchanged atoms, and none was of NiAl, TiN, Ru, Mo, Rh or Ir."], "members": [{"member": "Al3Sc (L12), with 12.0 for each 100 of all its sites", "note": "A relaxation stopped early, with forces of up to 0.17 eV/Å and pressures of up to 0.1 GPa."}, {"member": "CuAl2 (θ phase), with 11.9 for each 100 of all its sites", "note": "A cell changed its shape by 4%, which a film's surroundings might not allow.", "r²SCAN": 41.7, "PBEsol": 41.8, "LDA": 42.3}, {"member": "Ta (bcc), with 12.0 for each 100 of all its sites", "note": "A relaxation stopped early, with forces of up to 0.31 eV/Å and pressures of up to 0.1 GPa.", "r²SCAN": 77.2, "PBEsol": 72.9, "LDA": 71.1}]}]}